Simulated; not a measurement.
{"film": "Co", "face": "Co(0001)", "precursor": "Co(acac)2", "co_reactants": ["O2", "NH3"], "abbreviations": {"Hacac": "acetylacetone (enol), C5H8O2", "acac": "acetylacetonate, C5H7O2"}, "about": "A calculated cycle of thermal atomic layer deposition (ALD), in growth on one face of the film itself, so it says nothing of nucleation on another material. Its values are calculated, and use a measurement only where they say so. The precursor and the process may never have been tried, and volatility wasn't calculated. * marks an adsorbed species, (g) a gas and (s) a solid. Formulas show which atoms are joined, and no multiple bonds.", "caveat": "In rev-vdW-DF2's tests of this slab with Cl, CO and an adatom, a finer k-mesh than the energies' moved an energy of adsorption by up to 0.02 eV (1.2%), a wider cell (where the site was the same) by 0.01 eV (0.7%), and more held layers by 0.02 eV (0.9%), where the percentages are of those energies' mean size. r²SCAN+rVV10 makes the clean slab a stronger magnet than rev-vdW-DF2 does (1.80 μB an atom against 1.67), and can stand apart on it: counted from CH₄ and H₂, it puts a C atom 0.67 eV higher, against at most 0.13 on the pure metals without spin.", "series": ["Thermal ALD on Co(0001) with O2 and then NH3, in which the metal's precursor changes", "Thermal ALD on Co(0001) from Co(acac)2, in which the co-reactant changes", "Thermal ALD from Co(acac)2 and O2 and then NH3, in which the film or its face changes"], "conditions": "Co(acac)2 at 10 Pa for 2 s, then O2 at 100 Pa for 10 s, then NH3 at 100 Pa for 10 s, each followed by 5 s in vacuum.", "method": {"slab": "The slab was cut from the crystal at rev-vdW-DF2's lattice (a = 2.478, c = 4.003 Å), and is 6.0 Å thick, with its lowest 50% of atoms held. It's a magnet in rev-vdW-DF2, with up to 1.7 μB on an atom, and the learned potentials that proposed its structures take no spin.", "dft": "Plane-wave PAW DFT in our DFT code. Each adsorbed fragment and each step was calculated alone on a slab about 11 to 14 Å wide. Learned potentials proposed poses and paths, and rev-vdW-DF2 gave the structures and the adsorbates' harmonic vibrations. r²SCAN+rVV10, optB88-vdW and RPBE are single points on those. optB88-vdW is close kin to rev-vdW-DF2, so their agreement shows little. RPBE has no dispersion, and can leave a molecule unbound on those structures, which acts as a false barrier to its landing, so its kinetics means little for bulky precursors.", "network": "The steps were listed by rule: the loss of each ligand, the scissions of small fragments, chosen transfers of H and of ligands, and the ways to volatile products. A step outside that list may be faster. A metal complex or silane that any of our cycles doses is taken only in the pose in which it lands, even where a step makes it on the face. Some have a form that is lower by 0.2 to about 2 eV, so such a step can be far too slow. A larger ligand breaks down only by the one or two routes that a rough search with the learned potential PET-MAD found easiest, and takes H in one order. That choice matters: for one Ru precursor, adding other cycles' carbon fragments cut the growth 7 to 600 times, and the precursor's own deposition thousands of times.", "rates": "Harmonic transition-state theory, on the adsorbates' own modes less a saddle's lowest, with those under 50 cm⁻¹ raised to that, and ideal gases with their full entropy. There's no tunnelling, and equivalent paths count once. Diffusion and a molecule's landing in its adsorbed state are assumed to have no barrier. An atom joins or leaves a solid, with no barrier, as a bare adatom. On a flat face a lone one usually lies well above the solid, so the last ligand may leave more easily at a real step or island. A metal atom can also do so with one of the face's O, as at a kink, and in a further run with one halogen. Either can give etching, which may or may not be real. Where DFT's layers of a compound film's own elements, or of Al or Zn, gather into islands, atoms also pass straight between those and the solids, which can speed etching as well as growth, though a step's values are a lone adatom's. Other atoms first have to leave theirs.", "simulation": "Our own mean-field rate equations, with 15 sites a nm² and nothing fitted to measurements, ran from the clean face for up to 100 cycles. Residues can go on building up for thousands, so even a growth that isn't marked as still changing may later fall, or stop. By-products never return, one with a metal, Si or B but no C or H leaves no faster than its vapour pressure in that functional allows (where it isn't also a reactant, and the calculated solids and 100 Pa of O2 can make it up; RPBE's is often many powers of ten above the others', and can give false etching), and the face keeps its structure. In a cycle, residues stay on top and block the face, and a solid that their chemical potentials favour is only noted. The precursor was also run by itself, on the steps that all its cycles on this face share, and once more with its metal's carbides, nitrides, oxides and phosphides free to grow and one atomic layer of the film within reach. Any carbon of its own can also become graphite, with no barrier, in a third such run, and in no other. In those three its own O, and its N except on a nitride, are crowded as its other fragments are. No other solid has a surface of its own, so the model can miss the growth of an oxide that ends a real window. The cycles ended sooner only where they repeated exactly, or were very slow to integrate. Any others are marked as still changing if their deposit varied by over 5% plus 0.005 atoms a nm² in the last 30, unless they swing. A swing's mean can depend on the time steps. Bare foreign adatoms that are under 1e-20 a site name no solid, unless the face also holds islands of them, or bare carbon chains.", "crowding": "A fragment's binding weakens as in DFT's layers of it, or of one with the same two or more atoms other than H, and steeply beyond the densest, which a small cell can make too sharp for a large ligand. Any other, and NH3, is raised by the layer's spreading pressure times its van der Waals footprint, and if it's volatile by at most its binding. Any attraction in DFT's layers is left out, unless single atoms gather into islands. A gas with a calculated vapour pressure counts as volatile above 1e-4 Pa, a sharp switch that can itself start or stop the growth. Only this cycle's own layers lend their curves, so another cycle on this face may crowd the same fragment differently. A molecule that may lie on top of the layer takes almost no room, so one that evaporates slowly can pile up past a layer. A metal complex's saddle is raised as its reactants are, and any other by the mean of its two sides. There are no hydrogen bonds between unlike species, so NH3 and H2O are hindered too much. In 5678 of our rev-vdW-DF2 calculations of a fragment or a saddle in a layer of another, made after this rule was chosen, the mean rise was 0.52 eV, and 0.80 eV by this rule, whose mean error was 0.50 eV (77% of the rises' mean size). 40% of those layers were of O, CO, Cl or F, and 75% on pure metals. A full layer can jam, since a step's products need their whole size in it, which can give a false lack of growth. Growth can be very sensitive to those sizes: making one residue 7% smaller cut one cycle's a hundredfold, and giving fragments that differ only in H their own sizes, in place of one, moved some onsets by over 200 K, in several functionals alike. The model also assumes that H crowds only H, that bare metal atoms crowd only each other, that a co-reactant's own O, N, halogen, Si, B, Al or Zn species crowd only each other (but for O beside a halide or oxide precursor), and that all the rest crowd each other. In DFT's layers those groups do crowd each other. The assumption stands in for a real layer's defects and for reactions on top of it, so the groups' amounts can add up to more than a real face holds. One further run has a single group. Where a layer was calculated in two cells, and its lone fragment binds more strongly in the wider one than in the narrower, that gain is left out, as is any smaller repulsion."}, "checks_against_measurements": ["This model missed our pass mark against published processes (70% of each outcome right, and temperatures within 50 K, better than guessing their median and 75% in order). So did an earlier version, whose cases guided its changes. It ran at its own doses, on flat faces, and is fitted to no case, but wasn't built blind to any. Growth counted, self-limited or not, at any temperature that the paper tried, unless one foreign solid stayed favoured. The figures are rev-vdW-DF2's. Its new cases are too few for a pass. Of 6 processes that grew the metal, it grew it in 3, but all of those are just old cases with one more dose. In 6 that grew an oxide or a nitride, it grew no metal, but nothing else either. For 7 precursors, its temperatures of decomposition were a mean 219 K from the published ones (42% of the absolute temperature; +162 K with its sign), or 120 K (23%; +40 K) if their carbon can become graphite, against 85 K for guessing their median. Many of the published ones are only upper bounds, and one is disputed. On the old cases, which are no test of the changes, it grew the metal in 19 of the 24 that did (RPBE in 4, and rev-vdW-DF2 in 2 if every adsorbate crowds every other), and wrongly in 3 of the 11 that didn't. It was off by 78 K (16%; +58 K) in 18 lowest reported temperatures of growth, against 47 K for guessing, and by 267 K (50%; +255 K) in 8 of decomposition, or 126 K (24%; +37 K) with graphite, against 86 K. Temperatures outside 50 to 650 °C count as those ends, and without graphite 9 of the 15 precursors didn't decompose below 650 °C. Most of the processes that grew the metal burn the ligands of Ru, Rh or Ir, and none confirms the model's growth from a chloride, or of a silicide or an aluminide.", "The model also missed our pass mark on published processes for Co, Cu, Ni, Pt, W and four nitrides, with no silicide or aluminide among them. They were listed beforehand, but the model was then changed after runs on closely related cycles, and a few weren't calculated. In rev-vdW-DF2 it grew the metal in 13 of 15 that did (7 if every adsorbate crowds every other, and 4 in RPBE), though two of those were only a Cu precursor's own decomposition. The count stayed at 13 until more of nitrogen's steps were added, which made it 14, but that came after these results had been seen, so the gain is no test. It grew the metal in just 2 of 12 more that had been set aside as poorer tests. It grew a conducting nitride in 2 of 10 that did, and only from 450 °C. Of 28 that gave an oxide, another nitride or nothing, it wrongly grew the conductor in 11 (4 with that crowding), and nothing in 14. With O₂ or O₃ as the only co-reactant, all 12 processes of Co, Cu, Ni and W really gave oxides, but it gave the metal in 7. It was off by a mean 122 K (23% of the absolute temperature; +89 K with its sign) in 11 lowest reported temperatures of growth, most of all on the nitrides, against 79 K for guessing their median. In 11 temperatures of decomposition, many only bounds and none on Cu or Ni, it was off by 264 K (51%; +264 K), or 135 K (26%; +84 K) with graphite, against 66 K. Those figures count as 650 °C the 2 that didn't grow below that, and the 7 that didn't decompose (1 with graphite).", "Against the tabulated enthalpies of 26 whole reactions of 12 precursors (halides, carbonyls and RuO₄), for each molecule of precursor, the mean absolute error was 1.57 eV (47% of the mean size) in rev-vdW-DF2, 1.59 (47%) in r²SCAN+rVV10, 1.94 (57%) in optB88-vdW and 1.76 (52%) in RPBE. Every one was too far uphill in every method, so the methods' spread doesn't show this error. VASP repeated three of them in all but RPBE, and was a further 0.05 to 0.36 eV uphill (2% to 13% of the error). In rev-vdW-DF2, 93 differences between them of over 0.3 eV (5.1 on average) were 15% off, and 95% had the right sign. So rev-vdW-DF2 missed our pass mark (0.5 eV and 15%). For 3 that burn two precursors' ligands, the mean absolute error was 5.53 eV (8.9% of the mean size) in rev-vdW-DF2, 4.46 (7.1%) in r²SCAN+rVV10, 5.67 (9.1%) in optB88-vdW and 4.88 (7.8%) in RPBE. So rev-vdW-DF2 missed our pass mark (the same).", "Against 15 barriers of small molecules on Ru, Rh, Ir and NiAl, derived from measurements (three are those of functionals that match molecular beams, one of them RPBE), the mean absolute error was 0.41 eV (46% of the mean size) in rev-vdW-DF2, 0.50 (55%) in r²SCAN+rVV10, 0.35 (39%) in optB88-vdW and 0.16 (18%) in RPBE. On average rev-vdW-DF2 put the 7 from the gas 0.56 eV (77%) too low, the 5 splittings on the surface 0.29 eV (31%) too low and the 3 recombinations 0.28 eV (22%) too high. In rev-vdW-DF2, 29 differences between them of over 0.2 eV (0.87 on average) were 58% off, and 86% had the right sign. So rev-vdW-DF2 missed our pass mark (0.2 eV and 25%, with differences under 50% off and 85% right in sign). RPBE met it. Trends between faces are barely tested. No measured case had a halogen, a precursor or a large ligand, or was on Mo or a silicide.", "Against 9 binding energies of H, O and small molecules on Ru, Rh and Ir, derived from measurements, the mean absolute error was 0.33 eV (29% of the mean size) in rev-vdW-DF2, 0.49 (43%) in r²SCAN+rVV10, 0.33 (29%) in optB88-vdW and 0.29 (25%) in RPBE. In rev-vdW-DF2, all of them were too strong. RPBE's error is mostly that of NH₃ and two alkanes, which it binds too weakly or not at all. In rev-vdW-DF2, 7 differences between them of over 0.2 eV (0.61 on average) were 25% off, and 100% had the right sign. So rev-vdW-DF2 missed our pass mark (0.2 eV and 25%, with differences under 50% off and 85% right in sign). Trends between faces are barely tested. No measured case had a halogen, a precursor or a large ligand, or was on Mo or a compound."], "this_network": {"fragments": 84, "steps": {"with a saddle": 149, "with no saddle on their lowest proposed path": 3, "with an estimated top": 6}, "layers": 17}, "how_steps_are_given": "Each functional's list is the reaction energy and the barrier (electronic, in eV), and log10 of the rate constant per second at 200, 300 and 400 °C. All are for the bare face, and count from reactants that lie apart, so crowding changes them. A rate is the constant times each reactant's coverage, and a landing's is for one site at its dose's pressure. The bonds and the prefactor are rev-vdW-DF2's, and the prefactor goes with the electronic barrier at 300 °C. The lists of fastest steps rank only scissions, chosen transfers and desorption, and not additions or most other reverse steps, which may be faster.", "cycle": {"simulation": "rev-vdW-DF2's at 325 °C", "outcome": "self-limited growth", "its last cycle's balance for each Co atom, to two figures, without traces but with side reactions, which an endless supply of gas can make huge": "Co(acac)2(g) + 7.4 O2(g) → Co(s) + 8.8 CO2(g) + 1.2 CO(g) + 7 H2(g)", "route": "One closed route along that cycle's net flows, for one unit of Co. Others run beside it, so its net reaction needn't be the balance. On balance this route takes up no NH3.", "net": {"reaction": "Co(acac)2(g) + 8 O2(g) → Co(s) + 10 CO2(g) + 7 H2(g)", "electronic energy, and free energy at 200, 300 and 400 °C with each gas at 1 bar, in eV": {"rev-vdW-DF2": [-30.35, -36.04, -36.99, -37.95], "r²SCAN+rVV10": [-28.87, -34.56, -35.51, -36.47], "optB88-vdW": [-30.4, -36.09, -37.03, -37.99], "RPBE": [-30.64, -36.33, -37.27, -38.23]}, "agreement": "The functionals agree on the sign at 300 °C, where they differ by up to 1.76 eV, or 5% of its mean size.", "by_other_methods": {"about": "Enthalpy at 298 K, partly from measurement. The gases and the solid's free atoms are in each method, in Gaussians, with rev-vdW-DF2's vibrations. The atoms condense by their elements' measured enthalpies of sublimation (CRC Handbook, 2000), and a compound forms from its elements in rev-vdW-DF2. It has no spin–orbit coupling, whose lowering of a heavy atom would put deposition further downhill. No rate or simulation uses it. Against the tabulated enthalpies of 12 reductions of gaseous halides and oxides by H₂, the mean absolute error was 0.46 eV (20% of the mean size) in ωB97M-V, 0.55 (23%) in ωB97M(2) and 0.35 (15%) in CCSD(T). So ωB97M-V missed our pass mark (0.5 eV and 15%). On the 26 reactions by which the slabs' methods were checked, the mean absolute error was 0.72 eV (21% of the mean size) in ωB97M-V, 0.85 (25%) in ωB97M(2) and 0.32 (9.4%) in CCSD(T). On the 3 that burn ligands, the mean absolute error was 1.68 eV (2.7% of the mean size) in ωB97M-V, 1.68 (2.7%) in ωB97M(2) and 0.32 (2.1%) in CCSD(T) (on the 1 that gave a value). No scored case had Rh or Ir. The double hybrid ωB97M(2) can break down on Ni and Co complexes: it gives 4.0 eV for Ni(CO)4 → Ni + 4 CO, over twice CCSD(T)'s 1.9. No scored case had Co.", "enthalpy_at_25_°C_eV": {"ωB97M-V": -31.86, "ωB97M(2)": -32.2}}}, "doses": [{"dose": "Co(acac)2", "sum": "Co(acac)2(g) + 4 O* → Co(s) + 4 CO2(g) + 7 H2(g) + 6 C*", "steps": [{"step": "Co(acac)2(g) → Co(acac)2*", "rev-vdW-DF2": [-2.58, 0.0, 3.7, 3.7, 3.6], "r²SCAN+rVV10": [-2.63, 0.0, 3.7, 3.7, 3.6], "optB88-vdW": [-2.51, 0.0, 3.7, 3.7, 3.6], "RPBE": [1.26, 1.26, -17.5, -15.1, -13.5]}, {"step": "Co(acac)2* → Co(CH3C(O)CHC(CH2)O)(acac)* + H*", "rev-vdW-DF2": [-0.37, 0.32, 10.5, 10.9, 11.2], "r²SCAN+rVV10": [-0.37, 0.38, 9.9, 10.4, 10.7], "optB88-vdW": [-0.29, 0.43, 9.4, 10.0, 10.4], "RPBE": [-0.11, 0.6, 7.6, 8.5, 9.1], "bonds_at_the_saddle": "C–H 1.46 Å", "log10_prefactor": 13.7}, {"step": "Co(CH3C(O)CHC(CH2)O)(acac)* → Co(acac)* + CH3C(O)CHC(CH2)O*", "note": "Its lowest proposed path only rose, with no saddle, so the barrier is a lower bound for that path.", "rev-vdW-DF2": [0.42, 0.75, 6.0, 7.2, 8.1], "r²SCAN+rVV10": [0.27, 0.29, 10.9, 11.3, 11.6], "optB88-vdW": [0.57, 0.84, 5.0, 6.5, 7.5], "RPBE": [0.26, 0.73, 6.1, 7.4, 8.2], "log10_prefactor": 13.8}, {"step": "Co(acac)* → Co(CH3C(O)CHC(CH2)O)* + H*", "rev-vdW-DF2": [-0.4, 0.44, 9.1, 9.8, 10.3], "r²SCAN+rVV10": [-0.47, 0.38, 9.8, 10.4, 10.8], "optB88-vdW": [-0.26, 0.45, 9.0, 9.7, 10.2], "RPBE": [-0.11, 0.32, 10.4, 10.9, 11.2], "bonds_at_the_saddle": "C–H 1.44 Å", "log10_prefactor": 13.7}, {"step": "Co(CH3C(O)CHC(CH2)O)* → Co* + CH3C(O)CHC(CH2)O*", "rev-vdW-DF2": [0.38, 0.68, 4.9, 6.2, 7.1], "r²SCAN+rVV10": [0.38, 0.38, 8.3, 9.0, 9.5], "optB88-vdW": [0.34, 0.62, 5.5, 6.7, 7.5], "RPBE": [0.35, 0.68, 4.8, 6.1, 7.0], "bonds_at_the_saddle": "Co–O 2.65 Å", "log10_prefactor": 12.1}, {"step": "CH3C(O)CHC(CH2)O* → CH2C(O)CHC(CH2)O* + H*", "times": "2", "rev-vdW-DF2": [-0.13, 0.78, 6.0, 7.2, 8.1], "r²SCAN+rVV10": [-0.29, 0.96, 4.1, 5.7, 6.8], "optB88-vdW": [-0.01, 0.84, 5.4, 6.7, 7.7], "RPBE": [0.14, 0.9, 4.7, 6.2, 7.2], "bonds_at_the_saddle": "C–H 1.51 Å", "log10_prefactor": 14.1}, {"step": "CH2C(O)CHC(CH2)O* → CH2C(O)CHC(CH)O* + H*", "times": "2", "rev-vdW-DF2": [0.21, 0.79, 6.2, 7.5, 8.4], "r²SCAN+rVV10": [0.13, 0.98, 4.2, 5.8, 7.0], "optB88-vdW": [0.27, 0.86, 5.5, 6.9, 7.8], "RPBE": [0.32, 0.91, 4.9, 6.4, 7.5], "bonds_at_the_saddle": "C–H 1.76 Å", "log10_prefactor": 14.5}, {"step": "CH2C(O)CHC(CH)O* → CH2C(O)CHC(C)O* + H*", "times": "2", "rev-vdW-DF2": [0.07, 0.61, 7.7, 8.7, 9.4], "r²SCAN+rVV10": [0.25, 0.79, 5.8, 7.1, 8.0], "optB88-vdW": [0.12, 0.66, 7.1, 8.2, 9.0], "RPBE": [0.15, 0.7, 6.7, 7.8, 8.7], "bonds_at_the_saddle": "C–H 1.65 Å", "log10_prefactor": 14.0}, {"step": "CH2C(O)CHC(C)O* → CH2C(O)CHCO* + C*", "times": "2", "rev-vdW-DF2": [0.25, 0.93, 4.1, 5.8, 7.0], "r²SCAN+rVV10": [0.81, 1.36, -0.5, 2.0, 3.7], "optB88-vdW": [0.25, 0.93, 4.1, 5.8, 7.0], "RPBE": [0.27, 0.91, 4.3, 6.0, 7.2], "bonds_at_the_saddle": "C–C 2.03 Å", "log10_prefactor": 14.0}, {"step": "CH2C(O)CHCO* → CHC(O)CHCO* + H*", "times": "2", "rev-vdW-DF2": [0.31, 0.81, 6.2, 7.4, 8.3], "r²SCAN+rVV10": [0.56, 1.13, 2.8, 4.6, 5.9], "optB88-vdW": [0.36, 0.87, 5.6, 6.9, 7.9], "RPBE": [0.43, 0.96, 4.6, 6.1, 7.2], "bonds_at_the_saddle": "C–H 1.77 Å", "log10_prefactor": 14.6}, {"step": "CHC(O)CHCO* → OCCHCO* + CH*", "times": "2", "rev-vdW-DF2": [-0.31, 0.33, 9.9, 10.5, 10.9], "r²SCAN+rVV10": [-0.05, 0.34, 9.7, 10.4, 10.8], "optB88-vdW": [-0.33, 0.37, 9.4, 10.1, 10.5], "RPBE": [-0.4, 0.26, 10.6, 11.0, 11.4], "bonds_at_the_saddle": "C–C 1.80 Å", "log10_prefactor": 13.3}, {"step": "OCCHCO* → CHCO* + CO*", "times": "2", "rev-vdW-DF2": [-0.78, 0.45, 9.2, 10.0, 10.6], "r²SCAN+rVV10": [-0.72, 0.51, 8.6, 9.5, 10.1], "optB88-vdW": [-0.73, 0.47, 8.9, 9.8, 10.4], "RPBE": [-0.91, 0.27, 11.1, 11.5, 11.9], "bonds_at_the_saddle": "C–C 1.73 Å", "log10_prefactor": 13.9}, {"step": "CHCO* → CO* + CH*", "times": "2", "rev-vdW-DF2": [-0.47, 0.44, 8.9, 9.7, 10.2], "r²SCAN+rVV10": [-0.01, 0.66, 6.5, 7.7, 8.5], "optB88-vdW": [-0.53, 0.42, 9.1, 9.8, 10.3], "RPBE": [-0.51, 0.37, 9.6, 10.3, 10.7], "bonds_at_the_saddle": "C–C 1.76 Å", "log10_prefactor": 13.5}, {"step": "CO* + O* → CO2*", "times": "4", "rev-vdW-DF2": [1.2, 1.43, -2.2, 0.5, 2.4], "r²SCAN+rVV10": [1.07, 1.16, 0.7, 2.8, 4.4], "optB88-vdW": [1.15, 1.41, -2.0, 0.6, 2.5], "RPBE": [0.49, 1.3, -0.8, 1.6, 3.3], "bonds_at_the_saddle": "O–C 1.59 Å", "log10_prefactor": 13.0}, {"step": "CO2* → CO2(g)", "times": "4", "rev-vdW-DF2": [0.16, 0.16, 12.5, 12.6, 12.7], "r²SCAN+rVV10": [0.23, 0.23, 11.7, 12.0, 12.1], "optB88-vdW": [0.21, 0.21, 11.9, 12.1, 12.3], "RPBE": [-0.07, 0.0, 13.0, 13.1, 13.1], "log10_prefactor": 14.0}, {"step": "CH* → C* + H*", "times": "4", "rev-vdW-DF2": [0.28, 1.03, 3.3, 5.1, 6.3], "r²SCAN+rVV10": [0.4, 1.22, 1.3, 3.4, 4.9], "optB88-vdW": [0.33, 1.09, 2.7, 4.5, 5.9], "RPBE": [0.44, 1.2, 1.6, 3.6, 5.1], "bonds_at_the_saddle": "C–H 1.66 Å", "log10_prefactor": 14.2}, {"step": "2 H* → H2*, with no saddle by assumption", "times": "7", "note": "Many starts of H2* fell apart as they relaxed on the learned potential PET-MAD, so the simulation lets it split and rejoin with no saddle, beside any path that has one. DFT didn't test that.", "reaction_energy_eV": {"rev-vdW-DF2": 0.81, "r²SCAN+rVV10": 0.94, "optB88-vdW": 0.78, "RPBE": 0.78}}, {"step": "H2* → H2(g)", "times": "7", "rev-vdW-DF2": [0.29, 0.29, 11.6, 12.0, 12.3], "r²SCAN+rVV10": [0.34, 0.34, 11.0, 11.6, 11.9], "optB88-vdW": [0.22, 0.22, 12.4, 12.7, 12.9], "RPBE": [0.02, 0.02, 13.0, 13.1, 13.1], "log10_prefactor": 14.6}, {"step": "Co* → Co(s)", "reaction_energy_eV": {"rev-vdW-DF2": -1.03, "r²SCAN+rVV10": -0.95, "optB88-vdW": -0.98, "RPBE": -0.94}}]}, {"dose": "O2", "sum": "8 O2(g) + 6 C* → 6 CO2(g) + 4 O*", "steps": [{"step": "O2(g) → O2*", "times": "8", "rev-vdW-DF2": [-0.83, 0.0, 5.2, 5.1, 5.1], "r²SCAN+rVV10": [-0.85, 0.0, 5.2, 5.1, 5.1], "optB88-vdW": [-0.87, 0.0, 5.2, 5.1, 5.1], "RPBE": [-0.15, 0.0, 3.5, 3.3, 3.3]}, {"step": "O2* → 2 O*, with no saddle by assumption", "times": "8", "note": "Many starts of O2* fell apart as they relaxed on the learned potential PET-MAD, so the simulation lets it split and rejoin with no saddle, beside any path that has one. DFT didn't test that.", "reaction_energy_eV": {"rev-vdW-DF2": -4.69, "r²SCAN+rVV10": -4.82, "optB88-vdW": -4.71, "RPBE": -4.36}}, {"step": "C* + O* → CO*", "times": "6", "rev-vdW-DF2": [-0.54, 1.74, -5.0, -1.8, 0.5], "r²SCAN+rVV10": [-0.79, 1.6, -3.5, -0.6, 1.5], "optB88-vdW": [-0.55, 1.76, -5.2, -1.9, 0.4], "RPBE": [-0.97, 1.66, -4.1, -1.0, 1.1], "bonds_at_the_saddle": "C–O 1.80 Å", "log10_prefactor": 13.5}, {"step": "CO* + O* → CO2*", "times": "6", "values": "as above"}, {"step": "CO2* → CO2(g)", "times": "6", "values": "as above"}]}]}, "competing_reactions": {"fastest_steps_of_each_reactant_and_ligand": {"Co(acac)2*": [{"step": "Co(acac)2* → Co(CH3C(O)CHC(CH2)O)(acac)* + H*", "values": "as above"}, {"step": "Co(acac)2* + O* → Co(CH3C(O)CHC(CH2)O)(acac)* + OH*", "rev-vdW-DF2": [-0.06, 0.8, 5.3, 6.5, 7.4], "r²SCAN+rVV10": [-0.24, 0.6, 7.4, 8.2, 8.9], "optB88-vdW": [0.0, 0.84, 4.9, 6.2, 7.1], "RPBE": [0.14, 0.94, 3.7, 5.2, 6.3], "bonds_at_the_saddle": "C–H 1.45 Å, H–O 1.16 Å", "log10_prefactor": 13.5}, {"step": "Co(acac)2* → Co(acac)* + acac*", "note": "Its top isn't a converged saddle, but is held where a learned potential's was.", "rev-vdW-DF2": [0.16, 0.1, 2.2, 3.7], "r²SCAN+rVV10": [-0.04, 0.97, 2.6, 4.3, 5.5], "optB88-vdW": [0.28, 1.38, -1.8, 0.7, 2.4], "RPBE": [0.0, 1.44, -2.4, 0.2, 2.0], "log10_prefactor": 12.8}, {"step": "Co(acac)2* → Co(acac)2(g)", "rev-vdW-DF2": [2.58, 2.58, -6.7, -1.8, 1.6], "r²SCAN+rVV10": [2.63, 2.63, -7.2, -2.3, 1.2], "optB88-vdW": [2.51, 2.51, -6.0, -1.3, 2.0], "RPBE": [-1.26, 0.0, 13.0, 13.1, 13.1], "log10_prefactor": 20.8}], "O2*": [{"step": "O2* → 2 O*", "note": "Its lowest proposed path had no saddle. Any further barrier is the height of a pose on that path over the lowest one.", "rev-vdW-DF2": [-4.69, 0.0, 13.0, 13.1, 13.1], "r²SCAN+rVV10": [-4.82, 0.0, 13.0, 13.1, 13.1], "optB88-vdW": [-4.71, 0.0, 13.0, 13.1, 13.1], "RPBE": [-4.36, 0.0, 13.0, 13.1, 13.1], "log10_prefactor": 13.1}, {"step": "O2* → O2(g)", "rev-vdW-DF2": [0.83, 0.83, 7.4, 8.8, 9.8], "r²SCAN+rVV10": [0.85, 0.85, 7.2, 8.7, 9.7], "optB88-vdW": [0.87, 0.87, 7.0, 8.5, 9.5], "RPBE": [0.15, 0.15, 13.0, 13.1, 13.1], "log10_prefactor": 16.1}], "NH3*": [{"step": "NH3* → NH3(g)", "rev-vdW-DF2": [0.91, 0.91, 6.7, 8.2, 9.2], "r²SCAN+rVV10": [0.98, 0.98, 6.0, 7.6, 8.7], "optB88-vdW": [0.9, 0.9, 6.8, 8.2, 9.2], "RPBE": [0.41, 0.41, 12.1, 12.6, 12.9], "log10_prefactor": 16.2}, {"step": "NH3* + O* → NH2* + OH*", "rev-vdW-DF2": [0.24, 0.91, 4.0, 5.5, 6.6], "r²SCAN+rVV10": [-0.07, 0.7, 6.2, 7.4, 8.2], "optB88-vdW": [0.25, 0.9, 4.1, 5.6, 6.7], "RPBE": [0.37, 0.96, 3.4, 5.1, 6.2], "bonds_at_the_saddle": "N–H 2.04 Å, H–O 1.00 Å", "log10_prefactor": 13.5}, {"step": "acac* + NH3* → Hacac* + NH2*", "rev-vdW-DF2": [0.62, 1.02, 3.1, 4.7, 5.9], "r²SCAN+rVV10": [0.78, 1.3, 0.2, 2.3, 3.8], "optB88-vdW": [0.64, 1.07, 2.6, 4.3, 5.5], "RPBE": [0.73, 1.25, 0.6, 2.7, 4.1], "bonds_at_the_saddle": "N–H 1.43 Å, O–H 1.13 Å", "log10_prefactor": 13.7}, {"step": "NH3* → NH2* + H*", "rev-vdW-DF2": [-0.07, 1.14, 2.2, 4.0, 5.3], "r²SCAN+rVV10": [-0.19, 1.14, 2.2, 4.0, 5.3], "optB88-vdW": [-0.04, 1.2, 1.5, 3.5, 4.8], "RPBE": [0.12, 1.34, 0.1, 2.3, 3.8], "bonds_at_the_saddle": "N–H 1.46 Å", "log10_prefactor": 14.0}], "acac*": [{"step": "acac* → CH3C(O)CHC(CH2)O* + H*", "rev-vdW-DF2": [-0.12, 0.85, 5.8, 7.1, 8.1], "r²SCAN+rVV10": [-0.06, 0.93, 4.9, 6.4, 7.5], "optB88-vdW": [0.0, 0.94, 4.8, 6.3, 7.4], "RPBE": [0.15, 1.02, 3.9, 5.6, 6.8], "bonds_at_the_saddle": "C–H 1.54 Å", "log10_prefactor": 14.6}, {"step": "acac* + O* → CH3C(O)CHC(CH2)O* + OH*", "rev-vdW-DF2": [0.19, 1.08, 3.0, 4.8, 6.1], "r²SCAN+rVV10": [0.07, 1.05, 3.3, 5.0, 6.2], "optB88-vdW": [0.29, 1.1, 2.8, 4.6, 5.9], "RPBE": [0.4, 1.11, 2.6, 4.5, 5.8], "bonds_at_the_saddle": "C–H 1.50 Å, H–O 1.15 Å", "log10_prefactor": 14.3}, {"step": "acac* + NH3* → Hacac* + NH2*", "values": "as above"}]}, "the_precursor_alone": {"about": "One dose and purge of the precursor on the clean face at 400 °C, in rev-vdW-DF2's simulation.", "gases_given_off_less_taken_up_per_nm2": {"H2(g)": 16, "CO(g)": 9.0, "Co(acac)2(g)": -2.3, "CO2(g)": 0.14}, "left_on_each_nm2": {"C*": 14}, "one_of_its_routes": "Co(acac)2(g) → Co(s) + 4 CO(g) + 7 H2(g) + 6 C*", "steps": [{"step": "Co(acac)2(g) → Co(acac)2*", "values": "as above"}, {"step": "Co(acac)2* → Co(CH3C(O)CHC(CH2)O)(acac)* + H*", "values": "as above"}, {"step": "Co(CH3C(O)CHC(CH2)O)(acac)* → Co(acac)* + CH3C(O)CHC(CH2)O*", "values": "as above"}, {"step": "Co(acac)* → Co(CH3C(O)CHC(CH2)O)* + H*", "values": "as above"}, {"step": "Co(CH3C(O)CHC(CH2)O)* → Co* + CH3C(O)CHC(CH2)O*", "values": "as above"}, {"step": "CH3C(O)CHC(CH2)O* → CH2C(O)CHC(CH2)O* + H*", "times": "2", "values": "as above"}, {"step": "CH2C(O)CHC(CH2)O* → CH2C(O)CHC(CH)O* + H*", "times": "2", "values": "as above"}, {"step": "CH2C(O)CHC(CH)O* → CH2C(O)CHC(C)O* + H*", "times": "2", "values": "as above"}, {"step": "CH2C(O)CHC(C)O* → CC(O)CHCO* + CH2*", "times": "2", "rev-vdW-DF2": [0.73, 0.98, 3.9, 5.6, 6.8], "r²SCAN+rVV10": [1.36, 1.36, -0.2, 2.2, 3.9], "optB88-vdW": [0.77, 1.02, 3.5, 5.2, 6.5], "RPBE": [0.57, 1.0, 3.7, 5.4, 6.6], "bonds_at_the_saddle": "C–C 2.04 Å", "log10_prefactor": 14.2}, {"step": "CC(O)CHCO* → OCCHCO* + C*", "times": "2", "rev-vdW-DF2": [-0.1, 0.62, 6.8, 7.9, 8.6], "r²SCAN+rVV10": [0.21, 0.81, 4.8, 6.2, 7.2], "optB88-vdW": [-0.12, 0.62, 6.8, 7.9, 8.6], "RPBE": [0.04, 0.74, 5.5, 6.8, 7.7], "bonds_at_the_saddle": "C–C 1.92 Å", "log10_prefactor": 13.3}, {"step": "OCCHCO* → CHCO* + CO*", "times": "2", "values": "as above"}, {"step": "CHCO* → CO* + CH*", "times": "2", "values": "as above"}, {"step": "CO* → CO(g)", "times": "4", "rev-vdW-DF2": [1.79, 1.79, -2.8, 0.4, 2.6], "r²SCAN+rVV10": [1.69, 1.69, -1.8, 1.2, 3.3], "optB88-vdW": [1.71, 1.71, -2.0, 1.0, 3.2], "RPBE": [1.22, 1.22, 3.2, 5.3, 6.8], "log10_prefactor": 16.1}, {"step": "CH2* → CH* + H*", "times": "2", "rev-vdW-DF2": [-0.38, 0.19, 11.6, 11.9, 12.1], "r²SCAN+rVV10": [-0.24, 0.37, 9.7, 10.3, 10.7], "optB88-vdW": [-0.37, 0.22, 11.3, 11.6, 11.8], "RPBE": [-0.31, 0.25, 11.0, 11.4, 11.6], "bonds_at_the_saddle": "C–H 1.58 Å", "log10_prefactor": 13.5}, {"step": "CH* → C* + H*", "times": "4", "values": "as above"}, {"step": "2 H* → H2*, with no saddle by assumption", "times": "7", "values": "as above"}, {"step": "H2* → H2(g)", "times": "7", "values": "as above"}, {"step": "Co* → Co(s)", "values": "as above"}]}, "by_thermodynamics": {"about": "Each reactant's most favourable overall reaction by itself or with the film, whatever its rate, among the calculated solids and this network's gases, by rev-vdW-DF2's free energy at 300 °C.", "Co(acac)2": {"reaction": "Co(acac)2(g) → Co(s) + 9/2 C(s) + 2 CO2(g) + 7/2 CH4(g)", "electronic energy, and free energy at 200, 300 and 400 °C with each gas at 1 bar, in eV": {"rev-vdW-DF2": [-2.98, -6.06, -6.64, -7.2], "r²SCAN+rVV10": [-2.51, -5.58, -6.16, -6.72], "optB88-vdW": [-2.88, -5.96, -6.53, -7.1], "RPBE": [-3.25, -6.33, -6.91, -7.47]}, "agreement": "The functionals agree on the sign at 300 °C, where they differ by up to 0.75 eV, or 11% of its mean size."}, "O2": {"reaction": "3/2 Co(s) + O2(g) → 1/2 Co3O4(s)", "electronic energy, and free energy at 200, 300 and 400 °C with each gas at 1 bar, in eV": {"rev-vdW-DF2": [-4.09, -3.09, -2.89, -2.7], "r²SCAN+rVV10": [-5.02, -4.02, -3.82, -3.63], "optB88-vdW": [-4.46, -3.46, -3.26, -3.07], "RPBE": [-3.03, -2.03, -1.83, -1.63]}, "agreement": "The functionals agree on the sign at 300 °C, where they differ by up to 1.99 eV, or 67% of its mean size."}, "NH3": {"reaction": "NH3(g) → 3/2 H2(g) + 1/2 N2(g)", "electronic energy, and free energy at 200, 300 and 400 °C with each gas at 1 bar, in eV": {"rev-vdW-DF2": [0.84, -0.01, -0.12, -0.24], "r²SCAN+rVV10": [0.99, 0.14, 0.03, -0.09], "optB88-vdW": [0.77, -0.08, -0.19, -0.31], "RPBE": [0.8, -0.05, -0.16, -0.28]}, "agreement": "The functionals disagree on the sign at 300 °C, where they differ by up to 0.22 eV, or 176% of its mean size."}}, "decomposition_in_the_gas": {"method": "Single points in Gaussian bases in our DFT code, on PBE0-D3(BJ) structures, for the single steps that a search with the learned potential OrbMol-v2 found likeliest. Saddles have transition-state theory's rates, and bonds that break without one a ceiling, from rejoining at every collision. The rates are for 10 Pa of the vapour in 100 Pa of N2, and are forward ones alone, so less is lost where the products rejoin. Surfaces, chains and routes of several steps aren't counted, and can be far faster. Against 5 measured rates of silanes' and aluminium alkyls' eliminations at high pressure, the rates were off by a mean factor of 18.1 in ωB97M-V, 19.8 in PBE0-D3(BJ) and 86.0 in r²SCAN-D4. As free-energy barriers, in ωB97M-V, 8 differences between them of over 0.2 eV (0.68 on average) were 29% off, and 100% had the right sign. So ωB97M-V missed our pass mark (tenfold, with differences under 50% off and 85% right in sign). No transition metal's rate was checked, nor the slowing at low pressure. These rates aren't in the simulation.", "Co(acac)2": {"fastest_at_400_°C": "Co(acac)2 → Co(acac)(CH3) + CH3C(O)CHCO", "log10 of a ceiling on the calculated channels' forward rate per second at 200, 300 and 400 °C": {"ωB97M-V": [-13.3, -8.4, -4.9], "PBE0-D3(BJ)": [-13.6, -8.6, -5.1], "r²SCAN-D4": [-11.6, -6.2, -3.0], "ωB97M(2)": [-12.9, -8.0, -4.6]}}, "O2": {"fastest_at_400_°C": "O2 → 2 O", "log10 of a ceiling on the calculated channels' forward rate per second at 200, 300 and 400 °C": {"ωB97M-V": [-48.3, -38.7, -32.0], "PBE0-D3(BJ)": [-49.1, -39.4, -32.5], "r²SCAN-D4": [-51.4, -41.2, -34.1], "ωB97M(2)": [-47.9, -38.4, -31.7], "CCSD(T)": [-45.8, -36.6, -30.2]}}, "NH3": {"fastest_at_400_°C": "NH3 → NH2 + H", "log10 of a ceiling on the calculated channels' forward rate per second at 200, 300 and 400 °C": {"ωB97M-V": [-38.2, -29.6, -23.6], "PBE0-D3(BJ)": [-36.8, -28.6, -22.7], "r²SCAN-D4": [-36.3, -28.1, -22.3], "ωB97M(2)": [-38.4, -29.8, -23.8], "CCSD(T)": [-37.9, -29.4, -23.5]}}}}, "simulated_growth": {"about": "Simulated every 25 °C. Growth is the metal's atoms a nm² in the last cycle, and counts from 0.15. It's unlimited, as in chemical vapour deposition, if it's over 30 or if a dose of the precursor by itself still deposits over a quarter as much after 200 to 1,900 s of it, on the shared steps, which lack any traps or routes that this cycle's add. That deposit may then still be changing, by tenfold or more. What one reactant deposits otherwise is named at about that share, and etching is a net loss of the metal. Such rates assume an endless supply of gas. Self-limited growth needn't be saturated, since the cycle may clear the residues that stop a reactant by itself. A window is where growth is self-limited, the metal's share of the deposit is within 9 at.% of the film's, the precursor doesn't go on depositing with its residues, and no foreign solid is named. One is named only if it's favoured at the end of every dose (in unlimited growth, of the precursor's), among the elements and the incomplete set of compounds, nearly all binary, that were calculated. The face also has to hold over one atom a nm² of each of its foreign elements, even if only in whole ligands, so a solid may be favoured within a window too. Of several, the one that gains most for each of its atoms is named, though another may be more stable. Where the cycles swing, and no solid passes that test in all of them, one that passes it in over half of them is named. All four functionals put every checked deposition from a halide, a carbonyl or RuO4 too far uphill, by about half of its enthalpy's mean size, so a lack of growth, or etching, may be false even where they agree.", "doubt": "With no Hubbard U, rev-vdW-DF2 forms CoO from its elements with a static energy of -1.58 eV, 32% less in size than r²SCAN+rVV10's -2.33, so it may miss an oxide. The precursor's carbon has no sink in the model's main runs, so any that stays shuts the face, and limits the growth by assumption. A lack of deposition by the precursor alone, or a window's upper end, is therefore no sign that it's stable. In the other limit, if its carbon can also become graphite with no barrier, which may be too easy, the precursor alone first goes on depositing at 150 °C in rev-vdW-DF2. Only bare C atoms and chains become graphite, so any other fragments can jam the face, and delay that by over 100 K. CoO leaves as fast as its vapour pressure in the model allows at 650 °C in RPBE. That rate is an upper bound, and the pressure can be several powers of ten off, so any etching, onset or end of growth there is unsure. Each functional takes free Co(acac)2 at its own lowest spin, with 1 unpaired electron in rev-vdW-DF2, but 3 in r²SCAN+rVV10. On the face they all began from rev-vdW-DF2's spin, so one that favours another may bind it too weakly, by up to several tenths of an eV. At 225 °C in rev-vdW-DF2 the cycles don't settle, but swing, and their mean is given. Such swings need the model's uniform layer, and may not be real. Near or below the simulated amounts of C*, DFT's layers rebuild the face or react, so their saturation is unsure, and a real face may go on reacting. Whether rev-vdW-DF2 has a window rests on which adsorbates are assumed to crowd each other.", "rev-vdW-DF2": {"outcomes": {"50 to 200 °C": "no growth of Co, with solid Co3O4 favoured", "225 to 650 °C": "self-limited growth"}, "°C": [100, 150, 200, 250, 300, 350, 400], "Co in a cycle": [0, 0, 0, 2.5, 2.5, 2.5, 2.7], "Co from the precursor alone, with no sink for its carbon": [0, 0, 0, 0, 0, 0, 0], "Co from the precursor alone, if its residues can form solids, and its carbon graphite, with no barrier": [0, 0.22, 7.0, 100, 940, 5800, 26000], "where_the_layer_swings_from_cycle_to_cycle_so_that_the_last_ones'_mean_is_given": "225 °C", "C left in broken ligands by its first dose": [12, 12, 14, 14, 14, 14, 14], "at_200_°C_where_the_cycles_give_no_growth": {"left_on_each_nm2": {"O*": 16, "CoO(acac)*": 2.6}}}, "r²SCAN+rVV10": {"outcomes": {"50 to 150 °C": "no growth of Co, with solid Co3O4 favoured", "175 to 250 °C": "self-limited growth, with solid Co3O4 favoured", "275 to 650 °C": "self-limited growth"}, "°C": [100, 150, 200, 250, 300, 350, 400], "Co in a cycle": [0, 0, 1.9, 2.2, 2.4, 2.1, 1.9], "Co from the precursor alone, with no sink for its carbon": [0, 0, 0, 0, 0, 0, 0], "Co from the precursor alone, if its residues can form solids, and its carbon graphite, with no barrier": [0, 0.0071, 0.5, 5.6, 33, 21, 8.0], "C left in broken ligands by its first dose": [12, 12, 13, 12, 12, 11, 9.0], "at_150_°C_where_the_cycles_give_no_growth": {"left_on_each_nm2": {"O*": 19, "CoO(acac)*": 2.6}}}, "optB88-vdW": {"outcomes": {"50 to 225 °C": "no growth of Co, with solid Co3O4 favoured", "250 °C": "self-limited growth, with solid Co3O4 favoured", "275 to 650 °C": "self-limited growth"}, "°C": [100, 150, 200, 250, 300, 350, 400], "Co in a cycle": [0, 0, 0, 1.8, 2.5, 2.6, 2.7], "Co from the precursor alone, with no sink for its carbon": [0, 0, 0, 0, 0, 0, 0], "Co from the precursor alone, if its residues can form solids, and its carbon graphite, with no barrier": [0.017, 0.68, 18, 220, 1300, 1200, 58], "C left in broken ligands by its first dose": [11, 11, 14, 14, 13, 13, 14], "at_225_°C_where_the_cycles_give_no_growth": {"left_on_each_nm2": {"O*": 15, "CoO(acac)*": 2.6}}}, "RPBE": {"outcomes": {"50 to 500 °C": "no growth of Co, with solid Co3O4 favoured", "525 to 650 °C": "no growth of Co"}, "°C": [100, 150, 200, 250, 300, 350, 400], "Co in a cycle": [0, 0, 0, 0, 0, 0, 0], "Co from the precursor alone, with no sink for its carbon": [0, 0, 0, 0, 0, 0, 0], "Co from the precursor alone, if its residues can form solids, and its carbon graphite, with no barrier": [0, 0, 0, 0, 0, 0, 0], "C left in broken ligands by its first dose": [0, 0, 0, 0, 0, 0, 0], "at_400_°C_where_the_cycles_give_no_growth": {"left_on_each_nm2": {"O*": 9.6}}}, "rev-vdW-DF2, if every adsorbate crowds every other": {"50 to 75 °C": "no growth of Co, with solid C favoured", "100 to 525 °C": "no growth of Co, with solid Co3O4 favoured", "550 °C": "no growth of Co", "575 to 650 °C": "self-limited growth"}}, "one_simulated_cycle": {"about": "Cycle 3 of rev-vdW-DF2's simulation at 325 °C, on each nm². Only the largest amounts are given.", "doses": [{"dose": "Co(acac)2", "gases_given_off_less_taken_up": {"H2(g)": 18, "CO2(g)": 8.2, "CO(g)": 3.0, "Co(acac)2(g)": -2.5, "H2O(g)": 0.097}, "left_after_its_purge": {"C*": 14, "O*": 4.7}}, {"dose": "O2", "gases_given_off_less_taken_up": {"O2(g)": -19, "CO2(g)": 14}, "left_after_its_purge": {"O*": 14}}, {"dose": "NH3", "gases_given_off_less_taken_up": {"O2(g)": 0.024}, "left_after_its_purge": {"O*": 14}}]}, "simulated_window_up_to_400_°C": {"rev-vdW-DF2": "225 to 400 °C", "r²SCAN+rVV10": "275 to 400 °C", "optB88-vdW": "275 to 400 °C", "RPBE": "none", "agreement": "The functionals disagree on whether there is one.", "rev-vdW-DF2, if every adsorbate crowds every other": "none", "what the precursor's own deposition leaves of each window if its carbon can also become graphite with no barrier": {"rev-vdW-DF2": "none", "r²SCAN+rVV10": "none", "optB88-vdW": "none"}, "caveat": "Within rev-vdW-DF2's window, a long dose of the precursor by itself favours solid C. It might go on decomposing on that solid, which the model can't show, so a real window may end far lower.", "solids_within_a_cycle": "At 325 °C rev-vdW-DF2 favours solid C after Co(acac)2, by 0.84 eV an atom; and Co3O4 after O2, by 0.71 eV an atom; and Co3O4 after NH3, by 0.49 eV an atom. The model keeps such atoms on top, for another dose to remove, so a real film may be less pure, or that solid.", "self-limited growth, without the window's other conditions": {"rev-vdW-DF2": "225 to 400 °C", "r²SCAN+rVV10": "175 to 400 °C", "optB88-vdW": "250 to 400 °C", "RPBE": "none"}}}